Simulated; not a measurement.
{"formula": "AlTaO4", "space_group": "I4_1md", "property": "point defect", "of": {"defect": "interstitial H"}, "method": {"name": "r²SCAN supercell at one k-point, searched from several starting structures in PBEsol, corrected for its size, and set against HSE06's band edges", "program": "VASP 6.6.1, with our DFT code for the band edges and the permittivity, and pydefect 0.10.1 for the correction"}, "notes": ["Charges from +1 to −1 were calculated, in a supercell of 96 atoms whose images lie 10.9 Å apart. There, at one mean-value k-point, away from Γ, VASP relaxed twelve defect structures with PBEsol, and then, with r²SCAN, the best at each charge that the defect held. A relaxation stops, often at its first step in the second functional, once it is predicted to gain under 4 meV more in the first or 8 meV in the second, and that gain is counted. One that runs out of steps may have up to 50 meV left. The size correction (after Kumagai and Oba) uses a static permittivity of 18 to 35 by axis.", "Only its likeliest places were calculated, so a lower one may have been missed. Only the nearest neighbours are listed, so longer bonds may be left out. In such a compound of Ta, HSE06's gap may be too wide as well as too narrow, and the levels' depths err with it. The edges' error also passes into the formation energies of charged states, and of those with a shallow or localised carrier.", "The remaining notes are on the crystal's structure and ground state.", "In a wide-gap oxide of Ti, V, Nb, Ta, Mo or W, the gap in r²SCAN is typically 0 to 15% below the measured edge of absorption, by our tests."], "caution": "Some of these results are doubtful; see the notes after them.", "structure": {"cell": {"a": 6.468, "c": 5.914}, "sites": [["Al", "4a", 0, 0, 0], ["Ta", "4a", 0, 0, 0.4895], ["O", "8b", 0, 0.1941, 0.7623], ["O", "8b", 0, 0.1997, 0.2486]], "relaxed_in": "r²SCAN", "starting_structure": "a calculated one from the Alexandria database"}, "values": {"host_band_gap_eV": 4.28, "stable_charges": [1, 0, -1], "transition_levels": [{"charges": "+1/0", "above_valence_band_eV": 3.65, "below_conduction_band_eV": 0.63, "kind": "electron localised at the defect"}, {"charges": "0/-1", "above_valence_band_eV": null, "below_conduction_band_eV": null}], "formation_energy_with_fermi_level_at_valence_band_top_eV": {"+1": -1.78, "0": 1.87, "-1": 6.13}, "formation_energy_with_fermi_level_in_mid_gap_eV": 0.36, "growth_for_these_energies": {"favours_the_defect": "most", "chemical_potentials_from_elements_at_0_K_eV": {"H": -0.71}, "in_equilibrium_with": ["H₂ gas at 1000 K and 1 bar"]}, "unpaired_electrons": {"+1": 0, "0": 1, "-1": 0}, "capture_of_a_carrier": {"charge_before": 0, "captures": "hole", "zero_phonon_line_eV": 3.65, "relaxation_energy_eV": 1.02, "mean_phonon_energy_meV": 81, "huang_rhys_factor": 12.5, "classical_barrier_to_nonradiative_capture_eV": 1.7, "emission_peak_if_radiative_eV": 2.63, "emission_width_at_300_K_eV": 0.71}}, "ground_state": {"method": "r²SCAN", "program": "our DFT code", "energy_above_hull_meV_per_atom": 42, "magnetic_order": "none"}, "notes_on_the_results": {"notes": ["Aligned by the mean electrostatic potential, HSE06's valence-band top lies 0.77 eV below r²SCAN's, and its conduction-band bottom 0.31 eV above r²SCAN's, whose gap is 3.19 eV with the supercell's settings. These values leave out spin–orbit coupling, which narrows the ground state's gap by 0.03 eV. Unless it is said below, a deep level stays put while those edges move, so its depth changes by that edge's shift.", "At the level (+1/0) the electron is localised on a single Ta (one with 6 O neighbours). Its energy is taken from the orbital that it fills, in the distorted cell with that orbital empty, since r²SCAN would spread it out, and moves with the conduction-band bottom from r²SCAN to HSE06. The level (0/−1) isn't settled, since if the localised electron comes out too deep, it comes out too near the conduction band. The crossing (+1/−1) doesn't depend on that, and lies 3.96 eV above the valence-band top.", "At a charge of +1, it has 1 O at 0.99 Å. At a charge of −1, it has 2 Ta at 1.69 to 1.76 Å and 4 O at 1.83 to 2.05 Å. At a charge of 0 the defect has the localised electron. 76% of its orbital is on one Ta. The Ta's 6 bonds to O, of 1.89 to 2.19 Å, lengthen by between 0.00 and 0.11 Å.", "At a charge of 0 the defect can capture a hole from the valence-band top, which frees 3.65 eV. The atoms then move, by 2.4 amu^½ Å in mass-weighted distance, and give 1.02 eV to phonons, so the emission peaks at 2.63 eV. Of that relaxation, 0.38 eV is the correction for the cell's size, mostly for the ions' polarisation beyond it. The motion and its forces are only those within the cell. By the forces that set off that motion, the phonons' mean energy is 81 meV, and so the Huang–Rhys factor is 13. That makes the band 0.68 eV wide at half its height in the cold, and 0.71 eV at 300 K. The two states' parabolas cross 1.7 eV up, which is the classical barrier to capture without light. Any error in HSE06's gap passes into these energies. Stiff modes rule the phonons' mean energy, so the Huang–Rhys factor is a lower bound. The hole is taken from its band's edge, though by this method it first traps itself in this crystal, by 0.43 eV, which would lower the zero-phonon line by as much. In our tests in GaN, this method's emission peaks were 0.15 to 0.9 eV too low.", "By this method an electron also traps itself in the perfect crystal, by 0.26 eV, so no more than the rest of its depth binds it to the defect.", "These numbers aren't settled, and are only for information. Counted from the valence-band top, the runs put the level (0/−1) at 4.26 eV.", "H₂ is taken as no richer than at 1000 K and 1 bar, and all else is at 0 K. Steam and hydrogen's other gaseous compounds are counted only as solids at 0 K, so in a crystal that hydrogen reduces easily the true formation energy is higher. With the Fermi level less than 1.78 eV above the valence-band top its energy is below zero, so it would form until it had pushed the Fermi level back.", "The remaining notes are on the crystal's structure and ground state.", "The crystal lies 42 meV per atom above another structure of this formula, a measured one (COD 9004254) in space group Pbcn."], "on_the_method": {"known_error": "This sort of defect wasn't checked systematically, but donors' levels deeper than 0.1 eV were 0.4 eV from measured ones on average, and anion vacancies' 0.6 eV; formation energies were 0.5 eV off for Schottky and Frenkel pairs, nearly all in halides, and a like calculation of neutral oxygen vacancies was 0.8 eV off."}}, "run_times": {"this_property": ["Our DFT code, r²SCAN single point (12 atoms, 72 k-points): 15 s on 4 vCPUs (Intel Xeon).", "Our DFT code, HSE06 single point (12 atoms, 45 k-points): 11 s on 16 vCPUs (AMD EPYC).", "Our DFT code, r²SCAN single point with band energies (12 atoms, 192 k-points, bands at 4 k-points): 7 s on 4 vCPUs (Intel Xeon).", "Our DFT code, r²SCAN DFPT Γ-point phonons, permittivity and Born charges with their ground state (12 atoms, 72 k-points, further k-points of its own for the field's response): 22 s on 16 vCPUs (AMD EPYC).", "pydefect, finite-size charge corrections, 20 runs: 2 to 3 s each on 4 vCPUs, summing to 47 s.", "Its runs, timed or not, include those on the perfect crystal, and any on an element, but not those behind its hull of competing phases."]}}